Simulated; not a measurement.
{"formula": "Ti5MnIr6", "space_group": "P2/m", "property": "Bader charges", "method": {"name": "r²SCAN, with Bader's analysis of the density", "program": "our DFT code", "known_error": "In our tests on over 100 crystals, our DFT code's and VASP's mean charges of an element differed by 0.01 e in the median, and by about 0.3 e at most, in perchlorates, where our DFT code's match a calculation with all the electrons."}, "notes": ["A Bader charge is not an oxidation state: in a salt it's usually smaller, and in an alloy it also counts how the atoms share the space.", "Our own script averages the atoms' charges, and gives any maximum of the density on a bond between two like atoms of a non-metal or metalloid to those atoms.", "Electrons between the atoms, as in an electride, count as an atom's unless the density has a maximum there.", "The values leave out spin–orbit coupling.", "The remaining notes are on the crystal's structure and ground state.", "r²SCAN can give a metal moments that are too large, or that the real one lacks, and can choose the wrong order."], "values": {"mean_charges_e": {"Ti": 1.57, "Mn": 0.83, "Ir": -1.44}, "mean_basin_volumes_Å3": {"Ti": 8.8, "Mn": 10.4, "Ir": 20.4}}, "structure": {"cell": {"a": 4.51, "b": 5.862, "c": 6.799, "beta": 100.19}, "sites": [["Ti", "1a", 0, 0, 0], ["Ti", "2m", 0.3121, 0, 0.6702], ["Ti", "2n", 0.3096, 0.5, 0.6783], ["Mn", "1b", 0, 0.5, 0], ["Ir", "2j", 0.5, 0.2485, 0], ["Ir", "4o", 0.1956, 0.2511, 0.3456]], "relaxed_in": "r²SCAN", "starting_structure": "a calculated one from the Alexandria database"}, "ground_state": {"method": "r²SCAN", "program": "our DFT code", "energy_above_hull_meV_per_atom": 7, "magnetic_order": "antiferromagnetic"}, "run_times": {"this_property": ["Our DFT code, r²SCAN single point with Bader charges (24 atoms, 270 k-points, spin-polarised): 98 s on 16 vCPUs (AMD EPYC)."]}}